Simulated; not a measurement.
{"series": "the step Si–Si + H₂O → Si–OH + H–Si, at the O vacancy of amorphous SiO₂ in a stack of HfO₂/SiO₂ on Si₀.₅Ge₀.₅(001), by its depth at interface 1, the upper (001) face of Si₀.₅Ge₀.₅ under SiO₂", "what_changes": "its depth, and with it the local bonds and strain, which differ from site to site", "about": "These values are gathered from the members' own records, and the series may have further members that aren't given here. A pair of members is compared in the methods that have both. The methods disagree on it if two put it in opposite orders, each by more than any stated margin, and it's otherwise too close to tell if one is within that margin. Signs are counted likewise. A percentage is null where the mean size is within the margin. Agreement between methods doesn't show that they're right.", "quantities": [{"quantity": "the barrier from the start, in eV", "methods_and_checks": ["Plane-wave PAW DFT, with waves that fade out about a cutoff of 510 eV and end at 561, the one k-point (¼, ¼, ¼) and 0.01 eV of Gaussian smearing. A learned potential proposed each route, and r²SCAN and HSE06 each relaxed its ends and its elastic band, unless a member's note says otherwise. The other hybrids are single points on HSE06's path, and the other functionals on r²SCAN's. Each member has its own lowest route, so the partner atoms can differ, as well as what the series changes. A route has a start and an end. Each is this route's own local minimum, with the reactants or the products side by side, and their lowest form can lie well under it. A site alone was relaxed once from the clean stack's structure, with no search for lower forms. Against 10 measured activation energies of H₂'s reaction with dangling bonds and of the H's loss, with zero-point terms, HSE06 was 0.35 eV off on average (16% of their size). That missed our marks, but beat predicting no change between like cases. The others' mean misses were: HISS 0.36 eV (17%), r²SCAN 0.39 eV (18%). At the Si and Ge of a channel, its barriers counted from H₂ in the gas were on average 0.33 eV too low (21%), and its energies to free an H atom 0.48 eV too high (18%). Some of the measured barriers count from H₂ dissolved in the oxide, which could move that first error by 0.1 eV (6%) either way. Those are all in Si, SiGe, SiC or SiO₂, and no other material's, passivant's or step's energy was checked."], "members": [{"member": "at a depth of -0.3 Å (O99, which was bonded to two O, one Ge and one Si)", "note": "In HSE06 the molecule starts bonded to Hf140, 1.45 eV under the separated parts, so the barrier from the start includes freeing it from there.", "HSE06": 3.3, "HISS": 3.53, "r²SCAN": 3.19, "r²SCAN+rVV10": 3.21, "RPBE": 3.07}, {"member": "at a depth of 0.7 Å (O100, which was bonded to four O)", "HSE06": 0.82, "HISS": 0.96, "r²SCAN": 0.81, "r²SCAN+rVV10": 0.81, "RPBE": 0.71}, {"member": "at a depth of 1.1 Å (O107, which was bonded to four O)", "note": "In HSE06 and r²SCAN an atom over 5 Å away moves by over 0.4 Å between the ends, so the energies may include a change in the stack itself. The two paths differ in whether Hf239–O286 and O190–Hf230 change, so some of the functionals' spread may come from that.", "HSE06": 0.46, "HISS": 0.37, "r²SCAN": 0.5, "r²SCAN+rVV10": 0.49, "RPBE": 0.93}], "agreement": {"margin": 0.05, "all methods": {"on_each_member's_sign": {"agree": 3, "disagree": 0}, "on_each_pair's_order": {"agree": 2, "disagree": 1}}, "HISS against HSE06": {"on_each_member's_sign": {"agree": 3, "disagree": 0}, "on_each_pair's_order": {"agree": 3, "disagree": 0}, "mean_difference": 0.0933, "mean_absolute_difference_as_percent_of_the_mean_size": 10.0, "mean_absolute_difference_in_changes_between_members_as_percent_of_their_mean_size": 11.3}, "r²SCAN against HSE06": {"on_each_member's_sign": {"agree": 3, "disagree": 0}, "on_each_pair's_order": {"agree": 3, "disagree": 0}, "mean_difference": -0.0267, "mean_absolute_difference_as_percent_of_the_mean_size": 3.5, "mean_absolute_difference_in_changes_between_members_as_percent_of_their_mean_size": 5.3}, "r²SCAN+rVV10 against HSE06": {"on_each_member's_sign": {"agree": 3, "disagree": 0}, "on_each_pair's_order": {"agree": 3, "disagree": 0}, "mean_difference": -0.0233, "mean_absolute_difference_as_percent_of_the_mean_size": 2.8, "mean_absolute_difference_in_changes_between_members_as_percent_of_their_mean_size": 4.2}, "RPBE against HSE06": {"on_each_member's_sign": {"agree": 3, "disagree": 0}, "on_each_pair's_order": {"agree": 2, "disagree": 1}, "mean_difference": 0.0433, "mean_absolute_difference_as_percent_of_the_mean_size": 17.7, "mean_absolute_difference_in_changes_between_members_as_percent_of_their_mean_size": 24.6}}}, {"quantity": "the reverse barrier, in eV", "methods_and_checks": ["Plane-wave PAW DFT, with waves that fade out about a cutoff of 510 eV and end at 561, the one k-point (¼, ¼, ¼) and 0.01 eV of Gaussian smearing. A learned potential proposed each route, and r²SCAN and HSE06 each relaxed its ends and its elastic band, unless a member's note says otherwise. The other hybrids are single points on HSE06's path, and the other functionals on r²SCAN's. Each member has its own lowest route, so the partner atoms can differ, as well as what the series changes. A route has a start and an end. Each is this route's own local minimum, with the reactants or the products side by side, and their lowest form can lie well under it. A site alone was relaxed once from the clean stack's structure, with no search for lower forms. Against 10 measured activation energies of H₂'s reaction with dangling bonds and of the H's loss, with zero-point terms, HSE06 was 0.35 eV off on average (16% of their size). That missed our marks, but beat predicting no change between like cases. The others' mean misses were: HISS 0.36 eV (17%), r²SCAN 0.39 eV (18%). At the Si and Ge of a channel, its barriers counted from H₂ in the gas were on average 0.33 eV too low (21%), and its energies to free an H atom 0.48 eV too high (18%). Some of the measured barriers count from H₂ dissolved in the oxide, which could move that first error by 0.1 eV (6%) either way. Those are all in Si, SiGe, SiC or SiO₂, and no other material's, passivant's or step's energy was checked."], "members": [{"member": "at a depth of -0.3 Å (O99, which was bonded to two O, one Ge and one Si)", "note": "In HSE06 the molecule starts bonded to Hf140, 1.45 eV under the separated parts, so the barrier from the start includes freeing it from there.", "HSE06": 1.62, "HISS": 1.84, "r²SCAN": 1.61, "r²SCAN+rVV10": 1.6, "RPBE": 1.39}, {"member": "at a depth of 0.7 Å (O100, which was bonded to four O)", "HSE06": 2.1, "HISS": 2.38, "r²SCAN": 2.13, "r²SCAN+rVV10": 2.1, "RPBE": 1.88}, {"member": "at a depth of 1.1 Å (O107, which was bonded to four O)", "note": "In HSE06 and r²SCAN an atom over 5 Å away moves by over 0.4 Å between the ends, so the energies may include a change in the stack itself. The two paths differ in whether Hf239–O286 and O190–Hf230 change, so some of the functionals' spread may come from that.", "HSE06": 2.74, "HISS": 3.12, "r²SCAN": 2.7, "r²SCAN+rVV10": 2.62, "RPBE": 2.2}], "agreement": {"margin": 0.05, "all methods": {"on_each_member's_sign": {"agree": 3, "disagree": 0}, "on_each_pair's_order": {"agree": 3, "disagree": 0}}, "HISS against HSE06": {"on_each_member's_sign": {"agree": 3, "disagree": 0}, "on_each_pair's_order": {"agree": 3, "disagree": 0}, "mean_difference": 0.293, "mean_absolute_difference_as_percent_of_the_mean_size": 13.6, "mean_absolute_difference_in_changes_between_members_as_percent_of_their_mean_size": 14.3}, "r²SCAN against HSE06": {"on_each_member's_sign": {"agree": 3, "disagree": 0}, "on_each_pair's_order": {"agree": 3, "disagree": 0}, "mean_difference": -0.00667, "mean_absolute_difference_as_percent_of_the_mean_size": 1.2, "mean_absolute_difference_in_changes_between_members_as_percent_of_their_mean_size": 6.2}, "r²SCAN+rVV10 against HSE06": {"on_each_member's_sign": {"agree": 3, "disagree": 0}, "on_each_pair's_order": {"agree": 3, "disagree": 0}, "mean_difference": -0.0467, "mean_absolute_difference_as_percent_of_the_mean_size": 2.2, "mean_absolute_difference_in_changes_between_members_as_percent_of_their_mean_size": 10.7}, "RPBE against HSE06": {"on_each_member's_sign": {"agree": 3, "disagree": 0}, "on_each_pair's_order": {"agree": 3, "disagree": 0}, "mean_difference": -0.33, "mean_absolute_difference_as_percent_of_the_mean_size": 15.3, "mean_absolute_difference_in_changes_between_members_as_percent_of_their_mean_size": 28.6}}}, {"quantity": "the reaction energy, in eV", "methods_and_checks": ["Plane-wave PAW DFT, with waves that fade out about a cutoff of 510 eV and end at 561, the one k-point (¼, ¼, ¼) and 0.01 eV of Gaussian smearing. A learned potential proposed each route, and r²SCAN and HSE06 each relaxed its ends and its elastic band, unless a member's note says otherwise. The other hybrids are single points on HSE06's path, and the other functionals on r²SCAN's. Each member has its own lowest route, so the partner atoms can differ, as well as what the series changes. A route has a start and an end. Each is this route's own local minimum, with the reactants or the products side by side, and their lowest form can lie well under it. A site alone was relaxed once from the clean stack's structure, with no search for lower forms. Against 10 measured activation energies of H₂'s reaction with dangling bonds and of the H's loss, with zero-point terms, HSE06 was 0.35 eV off on average (16% of their size). That missed our marks, but beat predicting no change between like cases. The others' mean misses were: HISS 0.36 eV (17%), r²SCAN 0.39 eV (18%). At the Si and Ge of a channel, its barriers counted from H₂ in the gas were on average 0.33 eV too low (21%), and its energies to free an H atom 0.48 eV too high (18%). Some of the measured barriers count from H₂ dissolved in the oxide, which could move that first error by 0.1 eV (6%) either way. Those are all in Si, SiGe, SiC or SiO₂, and no other material's, passivant's or step's energy was checked."], "members": [{"member": "at a depth of -0.3 Å (O99, which was bonded to two O, one Ge and one Si)", "note": "In HSE06 the molecule starts bonded to Hf140, 1.45 eV under the separated parts, so the barrier from the start includes freeing it from there.", "HSE06": 1.68, "HISS": 1.68, "r²SCAN": 1.58, "r²SCAN+rVV10": 1.61, "RPBE": 1.68}, {"member": "at a depth of 0.7 Å (O100, which was bonded to four O)", "HSE06": -1.28, "HISS": -1.42, "r²SCAN": -1.32, "r²SCAN+rVV10": -1.29, "RPBE": -1.18}, {"member": "at a depth of 1.1 Å (O107, which was bonded to four O)", "note": "In HSE06 and r²SCAN an atom over 5 Å away moves by over 0.4 Å between the ends, so the energies may include a change in the stack itself. The two paths differ in whether Hf239–O286 and O190–Hf230 change, so some of the functionals' spread may come from that.", "HSE06": -2.28, "HISS": -2.75, "r²SCAN": -2.2, "r²SCAN+rVV10": -2.13, "RPBE": -1.27}], "agreement": {"margin": 0.05, "all methods": {"on_each_member's_sign": {"agree": 3, "disagree": 0}, "on_each_pair's_order": {"agree": 3, "disagree": 0}}, "HISS against HSE06": {"on_each_member's_sign": {"agree": 3, "disagree": 0}, "on_each_pair's_order": {"agree": 3, "disagree": 0}, "mean_difference": -0.203, "mean_absolute_difference_as_percent_of_the_mean_size": 11.6, "mean_absolute_difference_in_changes_between_members_as_percent_of_their_mean_size": 11.9}, "r²SCAN against HSE06": {"on_each_member's_sign": {"agree": 3, "disagree": 0}, "on_each_pair's_order": {"agree": 3, "disagree": 0}, "mean_difference": -0.02, "mean_absolute_difference_as_percent_of_the_mean_size": 4.2, "mean_absolute_difference_in_changes_between_members_as_percent_of_their_mean_size": 4.5}, "r²SCAN+rVV10 against HSE06": {"on_each_member's_sign": {"agree": 3, "disagree": 0}, "on_each_pair's_order": {"agree": 3, "disagree": 0}, "mean_difference": 0.0233, "mean_absolute_difference_as_percent_of_the_mean_size": 4.4, "mean_absolute_difference_in_changes_between_members_as_percent_of_their_mean_size": 5.6}, "RPBE against HSE06": {"on_each_member's_sign": {"agree": 3, "disagree": 0}, "on_each_pair's_order": {"agree": 3, "disagree": 0}, "mean_difference": 0.37, "mean_absolute_difference_as_percent_of_the_mean_size": 21.2, "mean_absolute_difference_in_changes_between_members_as_percent_of_their_mean_size": 25.5}}}, {"quantity": "the top's height over the separated reactants, with the site neutral, any molecule in the gas and any carrier at the band edge of Si₀.₅Ge₀.₅, in eV", "methods_and_checks": ["Plane-wave PAW DFT, with waves that fade out about a cutoff of 510 eV and end at 561, the one k-point (¼, ¼, ¼) and 0.01 eV of Gaussian smearing. A learned potential proposed each route, and r²SCAN and HSE06 each relaxed its ends and its elastic band, unless a member's note says otherwise. The other hybrids are single points on HSE06's path, and the other functionals on r²SCAN's. Each member has its own lowest route, so the partner atoms can differ, as well as what the series changes. A route has a start and an end. Each is this route's own local minimum, with the reactants or the products side by side, and their lowest form can lie well under it. A site alone was relaxed once from the clean stack's structure, with no search for lower forms. Against 10 measured activation energies of H₂'s reaction with dangling bonds and of the H's loss, with zero-point terms, HSE06 was 0.35 eV off on average (16% of their size). That missed our marks, but beat predicting no change between like cases. The others' mean misses were: HISS 0.36 eV (17%), r²SCAN 0.39 eV (18%). At the Si and Ge of a channel, its barriers counted from H₂ in the gas were on average 0.33 eV too low (21%), and its energies to free an H atom 0.48 eV too high (18%). Some of the measured barriers count from H₂ dissolved in the oxide, which could move that first error by 0.1 eV (6%) either way. Those are all in Si, SiGe, SiC or SiO₂, and no other material's, passivant's or step's energy was checked."], "members": [{"member": "at a depth of -0.3 Å (O99, which was bonded to two O, one Ge and one Si)", "note": "In HSE06 the molecule starts bonded to Hf140, 1.45 eV under the separated parts, so the barrier from the start includes freeing it from there.", "HSE06": 1.85, "HISS": 1.95, "r²SCAN": 1.56, "r²SCAN+rVV10": 1.37, "RPBE": 2.12}, {"member": "at a depth of 0.7 Å (O100, which was bonded to four O)", "HSE06": 0.85, "HISS": 0.93, "r²SCAN": 0.64, "r²SCAN+rVV10": 0.43, "RPBE": 1.16}, {"member": "at a depth of 1.1 Å (O107, which was bonded to four O)", "note": "In HSE06 and r²SCAN an atom over 5 Å away moves by over 0.4 Å between the ends, so the energies may include a change in the stack itself. The two paths differ in whether Hf239–O286 and O190–Hf230 change, so some of the functionals' spread may come from that.", "HSE06": 0.37, "HISS": 0.24, "r²SCAN": 0.23, "r²SCAN+rVV10": 0.03, "RPBE": 1.16}], "agreement": {"margin": 0.05, "all methods": {"on_each_member's_sign": {"agree": 2, "disagree": 0, "too_close_to_tell": 1}, "on_each_pair's_order": {"agree": 2, "disagree": 0, "too_close_to_tell": 1}}, "HISS against HSE06": {"on_each_member's_sign": {"agree": 3, "disagree": 0}, "on_each_pair's_order": {"agree": 3, "disagree": 0}, "mean_difference": 0.0167, "mean_absolute_difference_as_percent_of_the_mean_size": 10.1, "mean_absolute_difference_in_changes_between_members_as_percent_of_their_mean_size": 15.5}, "r²SCAN against HSE06": {"on_each_member's_sign": {"agree": 3, "disagree": 0}, "on_each_pair's_order": {"agree": 3, "disagree": 0}, "mean_difference": -0.213, "mean_absolute_difference_as_percent_of_the_mean_size": 20.8, "mean_absolute_difference_in_changes_between_members_as_percent_of_their_mean_size": 10.1}, "r²SCAN+rVV10 against HSE06": {"on_each_member's_sign": {"agree": 2, "disagree": 0, "too_close_to_tell": 1}, "on_each_pair's_order": {"agree": 3, "disagree": 0}, "mean_difference": -0.413, "mean_absolute_difference_as_percent_of_the_mean_size": 40.4, "mean_absolute_difference_in_changes_between_members_as_percent_of_their_mean_size": 9.5}, "RPBE against HSE06": {"on_each_member's_sign": {"agree": 3, "disagree": 0}, "on_each_pair's_order": {"agree": 2, "disagree": 0, "too_close_to_tell": 1}, "mean_difference": 0.457, "mean_absolute_difference_as_percent_of_the_mean_size": 44.6, "mean_absolute_difference_in_changes_between_members_as_percent_of_their_mean_size": 35.1}}}]}